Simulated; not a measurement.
{"title": "A matched pair for the selective deposition of Ru: Ru(tmm)(CO)₃, with aniline as the inhibitor, on Ru(0001) and on fluorinated SiO₂", "precursor": "Ru(tmm)(CO)₃ [tricarbonyl(trimethylenemethane)ruthenium]", "inhibitor": "aniline", "co-reactant": "H₂ [hydrogen]", "series": ["Selective deposition: Ru(tmm)(CO)₃ [tricarbonyl(trimethylenemethane)ruthenium], after aniline, on two surfaces. The first is bare Ru(0001), and the second is each member in turn"], "method": "Plane-wave PAW DFT, on periodic slabs. Learned potentials quenched any glass and proposed the poses and paths, and r²SCAN+rVV10 refined the lowest, so it gives the structures, bond lengths and charges. The other functionals' energies are single points on those structures, with hybrids only where the slab has a gap. A lower pose or path may exist, and only a few sorts of first reaction were searched. On a layer those were up to three sorts at what is left of the surface, and one attack on the inhibitor.", "known_errors": "Such calculations failed our test of whether they predict a measured selectivity. A kinetic rule, which we fixed beforehand, turned their energies into a call of growth on one surface, on the other, or with no selectivity. It was right for 22 of 50 published cases (44%), where always saying “no selectivity” is right for 25. Of the 25 selective cases it got 6 and had 3 backwards, and it called 9 of the other 25 selective. Where all the functionals agreed it was right for 19 of 38. On 24 further cases it got 11, as does that same guess. This tests the slabs, the energies and that rule together, and says nothing of any one energy's accuracy. The simpler comparisons of rates that are given here weren't tested themselves, and neither they nor the methods' agreement should be read as a forecast of whether or where a film grows. Each surface is one small, ideal patch, which is taken to stay as it is. A rate is that of the most reactive site that was found, however scarce, so a face with few such sites can seem as reactive as one with many. Steps, grain boundaries, dirt, later reactions, the precursor's decomposition in the gas and the growth of nuclei are left out, so a ratio of first steps' rates isn't a film's selectivity. This method's transition states missed our check against measurements: r²SCAN+rVV10 put 18 of 19, mostly of small molecules on silicon and metals, lower against the gas than experiments do, and was off by 0.38 eV on average (76% of their mean size, or 3.7 decades in a rate at 250 °C), and rev-vdW-DF2 by 0.30 eV (59%). A second check judged r²SCAN+rVV10's mean errors by pass marks that we fixed beforehand. Its measurements are mostly of small molecules, and its desorptions mostly of weakly bound ones, near 200 K. The 55 free-energy barriers to desorption from metals were 22% off, mostly too high, which passes, but is no better than guessing one value for all (rev-vdW-DF2 was 30% off, mostly too low, and misses). Without Au and Ag r²SCAN+rVV10's error is 32%, which would miss. The 31 on bare oxides and graphite were 18% off, which passes (rev-vdW-DF2 was 29% off, and misses). The 20 prefactors of desorption were 1.5 decades off, mostly too high, which only just passes, but is no better than guessing one value for all. The 16 free-energy barriers to a first reaction on metals were 26% off, mostly too low, which misses (rev-vdW-DF2 was 26% off, mostly too low, and misses). The 14 free-energy barriers to a layer's decomposition on metals were 51% off, mostly too high, which misses, and is no better than guessing one value for all (rev-vdW-DF2 was 50% off, and misses). The worst was four times too high, in a perfect layer that left its fragments no free site, and 3 more layers gave no value. The 10 chances that a precursor reacts at a collision were 4.2 decades off, too high in 8, which misses, and is no better than guessing one value for all (rev-vdW-DF2 was 4.0 decades off, too high in 8, and misses). About half of those references are our estimates from the dose that saturates a face, whereas the calculation is for its best site. The 12 chances that H₂ or CH₄ reacts at a collision with a metal were 1.6 decades off, too high in 12, which passes (rev-vdW-DF2 was 1.0 decades off, too high in 10, and passes). The 43 full layers' densities were 27% off, which misses. On metals the outcome was right for 42 of 43 molecules that react on heating, and 18 of 27 that leave whole, which misses. Another 5 of its slowest cases hadn't ended. No rate was checked for a precursor of Mo, Ru or Hf, on a native oxide, or for any precursor on a layer. The fluorinated SiO₂ slab isn't in its lowest form. The values here count from the slab as it was prepared, unless they say otherwise.", "definitions": "Energies are electronic ones, in eV, with no zero-point term. A binding energy, a top and a reaction energy count from the surface and the molecule apart, and are negative where they lie lower. A reaction's top is its highest saddle, or what stands in for one, and its products may lie higher still. Its barrier is that top above the whole molecule's bound state, as it's given. No barrier was searched between that state and the gas or a path's start, so the desorption barrier is taken as the binding's size. A reaction's values are those of the site where its path was followed, and its product may lie lower at another. A table of the fastest reaction's rates takes each method's own fastest at each temperature. But on a layer each reaction's way in from the gas was followed too, and gives the top where it's the harder step. A layer's loss counts from the intact layer, with any co-reactant apart. It's that of one of the better-held molecules, so a weaker one may go sooner, and the last ones later. A method that has no value for it is given r²SCAN+rVV10's in the fates. Those and the uptakes are a freshly dosed layer's, before any co-reactant. A star marks what is bound to the surface, and ·H a molecule or ligand that has taken up a hydrogen.", "rates": {"about": "Rates are by transition-state theory, from each named method's energies on r²SCAN+rVV10's structures, with a value for each temperature. The spread is the range of the methods' logarithms. rev-vdW-DF2 and optB88-vdW are close kin, so their agreement shows little. Gases are ideal, with their translation, rigid rotation, symmetry number and spin. Calculated vibrations are r²SCAN+rVV10's harmonic ones, of the whole molecule and of the surface's light atoms that it engages. A small imaginary one counts as real, and any under 50 cm⁻¹ is raised to that. Estimated vibrations come from a rule of ours, which turns a gas's rigid motions into soft vibrations and is fitted to calculated ones, so their prefactors are only typical ones. On 919 calculated states, most of them outside that fit, it misses the free energy's thermal part by 12% on average (about 13-fold in a rate at 280 °C), and by far more with bulky ligands, so it's shifted to match a like calculated state where there is one. For a bulky precursor that is bonded or reacting on an insulator's layer, that shift instead comes from fits of ours to how tightly its structure is held, made on about 4,000 calculated states. With each face left out in turn, they miss those states' thermal part by 5% on average (about threefold in a rate at 250 °C). They're less sure in the most crowded states, and at a top that is no saddle. On a conductor's layer the same fits are used, and are less sure, since they were made on insulators. They're corrected there by half of their mean miss on the clean face, for that precursor or else for others. Every site is taken to cover 0.2 nm², to match the calculated one, to ignore its neighbours and to trap each molecule that strikes it while it's empty. Desorption follows from that by detailed balance. “At once” marks a constant over kT/h, about 10¹³ s⁻¹, where this theory fails and no spread is given. A reaction's rate is how fast an unreacted site is converted for good, if that were its only reaction. A product can fall back until its by-product leaves, or until a further step uses it up, which is assumed to take a second. Only the time that a site spends unreacted is counted, so a rate can exceed that step's. A layer's group that leaves as a molecule counts as lost only once it's in the gas. An H atom that splits off an arriving molecule on a metal is assumed not to return. The rate includes the wait for a molecule, so it can't exceed the collisions, and methods that all reach that limit may still differ on the barrier. Tunnelling, other conformers and a weakly bound molecule's free gliding are left out, so the spread isn't the whole error. These are single steps on an ideal face, and not rates of growth.", "celsius": [150, 250, 350], "pressures_Pa": {"precursor": 10, "inhibitor": 100, "co-reactant": 100}}, "surfaces": {"Ru(0001)": {"is": "bare Ru(0001)", "work_function_eV": {"r²SCAN+rVV10": 5.15}}, "fluorinated SiO₂": {"is": "amorphous SiO₂ with 4.1 F per nm²", "note": "This is one patch of 1.5 nm² of one glass, whose sites differ from each other and from other patches'. It has strained small rings, and hollows about 5 Å deep. Its highest filled level lies at its back.", "slab's_band_edges_from_the_vacuum_eV": {"r²SCAN+rVV10": {"highest_filled": -8.84, "lowest_empty": -2.34}, "HSE06-D3(BJ)": {"highest_filled": -9.82, "lowest_empty": -2.16}}}}, "precursor_on_the_clean_surfaces": {"Ru(0001)": {"cell": "1.01 nm², 64 atoms before the gas, 3×3 k-points and 540 eV", "doubts": ["Some of these results are doubtful; see the notes after them."], "whole_molecule": {"held_by": "10 bonds between its C and the face's Ru, 3 bonds between its Ru and the face's Ru and 1 bond between its O and the face's Ru", "shortest_distances_Å": {"its C to the face's Ru": 2.0, "its Ru to the face's Ru": 2.66, "its O to the face's Ru": 2.19}, "its_most_stretched_bond": "Ru–C, by 61%", "bader_charge_of_the_bound_molecule_e": -1.39, "binding_energy_eV": {"r²SCAN+rVV10": -4.17, "rev-vdW-DF2": -3.54, "optB88-vdW": -3.2, "spread": "0.97 eV (23%)"}, "vibrations": "calculated", "desorption": {"log10_prefactor_per_second_at_250_C": 18.9, "log10_rate_constant_per_second": {"r²SCAN+rVV10": [-32.3, -22.5, -15.8], "rev-vdW-DF2": [-24.7, -16.3, -10.7], "optB88-vdW": [-20.7, -13.1, -8.0], "spread": [11.6, 9.4, 7.8]}}}, "fastest_reaction_by_r²SCAN+rVV10_at_250_C": {"equation": "Ru(tmm)(CO)₃ → C₇H₅O₃Ru* + H*, by C–H scission", "doubts": ["Its top is the highest structure on the lowest way through all that DFT's search calculated, and may be no true saddle.", "Some of these results are doubtful; see the notes after them."], "sort": "scission of one of its C–H bonds", "lengths_at_its_top_Å": {"C–H, parting": 1.57}, "bader_charge_of_the_gas's_atoms_at_its_end_e": -1.74, "barrier_eV": {"r²SCAN+rVV10": 0.26, "rev-vdW-DF2": 0.26, "optB88-vdW": 0.31, "spread": "0.05 eV (19%)"}, "top_eV": {"r²SCAN+rVV10": -3.91, "rev-vdW-DF2": -3.27, "optB88-vdW": -2.89, "spread": "1.02 eV (26%)"}, "reaction_energy_eV": {"r²SCAN+rVV10": -4.55, "rev-vdW-DF2": -3.88, "optB88-vdW": -3.49, "spread": "1.06 eV (23%)"}, "vibrations": "calculated", "log10_prefactor_per_second_at_250_C": 13.1, "notes_on_the_results": {"doubts": ["An approximate top stands in for its transition state, so its rate is rough."]}}, "log10_rate_of_the_fastest_reaction_per_site_per_second": {"r²SCAN+rVV10": [4.2, 4.2, 4.1], "rev-vdW-DF2": [4.2, 4.2, 4.1], "optB88-vdW": [4.2, 4.2, 4.1], "spread": [0.0, 0.0, 0.0]}, "other_reactions": [{"equation": "Ru(tmm)(CO)₃ → Ru(tmm)(CO)₂* + CO*", "doubts": ["Some of these results are doubtful; see the notes after them."], "r²SCAN+rVV10": {"top_eV": -3.94, "reaction_energy_eV": -4.26}, "notes_on_the_results": {"doubts": ["At 250 °C its product mostly falls back.", "Its top has no imaginary vibration among the atoms that were moved, so it's very flat, or needs more of the face to move.", "Its reaction energy is that of a lower form of the product, to which no way was calculated."]}}], "notes_on_the_results": {"doubts": ["The bound molecule has a bond far longer than in the gas (Ru–C, by 61%), so it's only loosely called whole. Its binding, and the barriers that count from it, are those of a molecule that has already opened or partly come apart."]}}, "fluorinated SiO₂": {"cell": "1.45 nm², 95 atoms before the gas, 1×1 k-points and 570 eV", "whole_molecule": {"held_by": "no bond or hydrogen bond, going by distances", "shortest_distances_Å": {"its H to the face's F": 2.26}, "bader_charge_of_the_bound_molecule_e": 0.02, "binding_energy_eV": {"r²SCAN+rVV10": -0.7, "rev-vdW-DF2": -0.58, "optB88-vdW": -0.91, "HSE06-D3(BJ)": -0.78, "ωB97M-V": -0.74, "spread": "0.33 eV (47%)"}, "vibrations": "calculated", "desorption": {"log10_prefactor_per_second_at_250_C": 17.3, "log10_rate_constant_per_second": {"r²SCAN+rVV10": [10.3, 11.6, 12.5], "rev-vdW-DF2": [11.7, 12.8, "at once"], "optB88-vdW": [7.8, 9.6, 10.8], "HSE06-D3(BJ)": [9.4, 10.9, 11.9], "ωB97M-V": [9.8, 11.3, 12.2], "spread": [3.9, 3.2, null]}}}, "fastest_reaction_by_r²SCAN+rVV10_at_250_C": {"equation": "Ru(tmm)(CO)₃ → Ru(tmm)(CO)₂* + CO", "doubts": ["Some of these results are doubtful; see the notes after them."], "sort": "loss of its CO to the gas", "lengths_at_its_top_Å": {"Ru–C, parting": 2.81, "Ru–O, forming": 2.72}, "barrier_eV": {"r²SCAN+rVV10": 2.12, "rev-vdW-DF2": 2.07, "optB88-vdW": 2.14, "HSE06-D3(BJ)": 2.16, "ωB97M-V": 1.97, "spread": "0.19 eV (9%)"}, "top_eV": {"r²SCAN+rVV10": 1.41, "rev-vdW-DF2": 1.49, "optB88-vdW": 1.23, "HSE06-D3(BJ)": 1.38, "ωB97M-V": 1.23, "spread": "0.26 eV (18%)"}, "reaction_energy_with_the_by_product_in_the_gas_eV": {"r²SCAN+rVV10": 1.31, "rev-vdW-DF2": 1.41, "optB88-vdW": 1.18, "HSE06-D3(BJ)": 1.24, "ωB97M-V": 1.01, "spread": "0.40 eV (31%)"}, "desorption_barrier_of_the_by_product_eV": {"r²SCAN+rVV10": 0.16, "rev-vdW-DF2": 0.14, "optB88-vdW": 0.2, "HSE06-D3(BJ)": 0.17, "ωB97M-V": 0.16, "spread": "0.06 eV (38%)"}, "vibrations": "calculated", "log10_prefactor_per_second_at_250_C": 13.8, "notes_on_the_results": {"doubts": ["Another proposed path, which might be lower, came to nothing in DFT."]}}, "log10_rate_of_the_fastest_reaction_per_site_per_second": {"r²SCAN+rVV10": [-17.2, -13.9, -11.6], "rev-vdW-DF2": [-18.1, -14.6, -12.2], "optB88-vdW": [-15.0, -12.1, -10.0], "HSE06-D3(BJ)": [-16.8, -13.5, -11.3], "ωB97M-V": [-15.1, -12.1, -10.1], "spread": [3.1, 2.5, 2.2]}}}, "inhibitor_on_the_clean_surfaces": {"Ru(0001)": {"cell": "1.01 nm², 64 atoms before the gas, 3×3 k-points and 510 eV", "whole_molecule": {"held_by": "3 bonds between its C and the face's Ru and 1 bond between its N and the face's Ru", "shortest_distances_Å": {"its C to the face's Ru": 2.15, "its N to the face's Ru": 2.21}, "its_most_stretched_bond": "C–C, by 4%", "bader_charge_of_the_bound_molecule_e": -0.29, "binding_energy_eV": {"r²SCAN+rVV10": -3.48, "rev-vdW-DF2": -3.03, "optB88-vdW": -2.75, "spread": "0.73 eV (21%)"}, "vibrations": "calculated", "desorption": {"log10_prefactor_per_second_at_250_C": 19.0, "log10_rate_constant_per_second": {"r²SCAN+rVV10": [-22.2, -14.3, -8.9], "rev-vdW-DF2": [-16.8, -10.0, -5.3], "optB88-vdW": [-13.5, -7.2, -3.0], "spread": [8.7, 7.1, 5.9]}}}, "fastest_reaction_by_r²SCAN+rVV10_at_250_C": {"equation": "aniline → NHPh* + H*, by N–H scission", "doubts": ["Some of these results are doubtful; see the notes after them."], "sort": "scission of its N–H bond", "lengths_at_its_top_Å": {"N–H, parting": 1.45}, "bader_charge_of_the_gas's_atoms_at_its_end_e": -1.01, "barrier_eV": {"r²SCAN+rVV10": 0.95, "rev-vdW-DF2": 0.91, "optB88-vdW": 0.94, "spread": "0.04 eV (4%)"}, "top_eV": {"r²SCAN+rVV10": -2.53, "rev-vdW-DF2": -2.12, "optB88-vdW": -1.8, "spread": "0.73 eV (29%)"}, "reaction_energy_eV": {"r²SCAN+rVV10": -3.47, "rev-vdW-DF2": -3.03, "optB88-vdW": -2.73, "spread": "0.74 eV (21%)"}, "vibrations": "calculated and estimated", "log10_prefactor_per_second_at_250_C": 13.3, "notes_on_the_results": {"doubts": ["By r²SCAN+rVV10 at 250 °C its H could return within a second, so its rate holds only if that H is carried off.", "Its reaction energy is that of a lower form of the product, to which no way was calculated."]}}, "log10_rate_of_the_fastest_reaction_per_site_per_second": {"r²SCAN+rVV10": [4.1, 5.3, 5.3], "rev-vdW-DF2": [4.6, 5.3, 5.3], "optB88-vdW": [4.2, 5.3, 5.3], "spread": [0.5, 0.0, 0.0]}, "other_reactions": [{"equation": "aniline → C₆H₆N* + H*, by C–H scission", "r²SCAN+rVV10": {"top_eV": -2.55, "reaction_energy_eV": -3.14}}]}, "fluorinated SiO₂": {"cell": "1.45 nm², 95 atoms before the gas, 1×1 k-points and 570 eV", "whole_molecule": {"held_by": "no bond or hydrogen bond, going by distances", "shortest_distances_Å": {"its H to the face's F": 2.26}, "bader_charge_of_the_bound_molecule_e": 0.04, "binding_energy_eV": {"r²SCAN+rVV10": -0.7, "rev-vdW-DF2": -0.59, "optB88-vdW": -0.88, "HSE06-D3(BJ)": -0.79, "ωB97M-V": -0.77, "spread": "0.29 eV (41%)"}, "vibrations": "calculated", "desorption": {"log10_prefactor_per_second_at_250_C": 17.0, "log10_rate_constant_per_second": {"r²SCAN+rVV10": [10.0, 11.3, 12.2], "rev-vdW-DF2": [11.3, 12.4, "at once"], "optB88-vdW": [7.8, 9.6, 10.8], "HSE06-D3(BJ)": [9.0, 10.5, 11.5], "ωB97M-V": [9.1, 10.6, 11.6], "spread": [3.5, 2.8, null]}}}, "fastest_reaction_by_r²SCAN+rVV10_at_250_C": {"equation": "F* + aniline → NHPh* + HF", "sort": "condensation of its N–H with the face's F", "lengths_at_its_top_Å": {"F–Si, parting": 2.88, "H–N, parting": 1.26, "H–F, forming": 1.16, "N–Si, forming": 1.78}, "barrier_eV": {"r²SCAN+rVV10": 1.42, "rev-vdW-DF2": 1.35, "optB88-vdW": 1.54, "HSE06-D3(BJ)": 1.5, "ωB97M-V": 1.51, "spread": "0.19 eV (13%)"}, "top_eV": {"r²SCAN+rVV10": 0.71, "rev-vdW-DF2": 0.76, "optB88-vdW": 0.66, "HSE06-D3(BJ)": 0.71, "ωB97M-V": 0.73, "spread": "0.10 eV (14%)"}, "reaction_energy_with_the_by_product_in_the_gas_eV": {"r²SCAN+rVV10": 0.78, "rev-vdW-DF2": 0.71, "optB88-vdW": 0.66, "HSE06-D3(BJ)": 0.61, "ωB97M-V": 0.67, "spread": "0.17 eV (22%)"}, "the_same_with_the_product_settled_to_a_lower_form_which_the_rates_do_not_use_eV": {"r²SCAN+rVV10": 0.66, "rev-vdW-DF2": 0.59, "optB88-vdW": 0.45, "HSE06-D3(BJ)": 0.43, "ωB97M-V": 0.5, "spread": "0.23 eV (35%)"}, "desorption_barrier_of_the_by_product_eV": {"r²SCAN+rVV10": 0.37, "rev-vdW-DF2": 0.32, "optB88-vdW": 0.37, "HSE06-D3(BJ)": 0.31, "ωB97M-V": 0.32, "spread": "0.06 eV (16%)"}, "vibrations": "calculated", "log10_prefactor_per_second_at_250_C": 11.7}, "log10_rate_of_the_fastest_reaction_per_site_per_second": {"r²SCAN+rVV10": [-8.4, -6.9, -5.8], "rev-vdW-DF2": [-8.9, -7.3, -6.1], "optB88-vdW": [-7.7, -6.3, -5.3], "HSE06-D3(BJ)": [-8.4, -6.9, -5.8], "ωB97M-V": [-8.7, -7.0, -5.9], "spread": [1.2, 1.0, 0.8]}, "other_reactions": [{"equation": "aniline → NHPh* + H*, by N–H scission, opening one of the face's Si–O bonds", "r²SCAN+rVV10": {"top_eV": 0.71, "reaction_energy_eV": -0.24}, "notes_on_the_results": {"doubts": ["At 250 °C its product mostly falls back."]}}]}}, "inhibitor_layers": {"Ru(0001)": {"form": "a layer of C₆H₆N from aniline, held by N–Ru and C–Ru bonds (aniline → C₆H₆N* + ½ H₂)", "molecules_in_the_cell": 3, "molecules_per_nm2": 1.9, "height_Å": 2.6, "bonds_to_the_face": {"N–Ru": {"for_each_molecule": 1.0, "mean_Å": 2.14}, "C–Ru": {"for_each_molecule": 4.7, "mean_Å": 2.28}}, "share_of_the_face_hidden_from_above": 0.74, "widest_opening_from_above_Å": 3.6, "widest_opening_with_one_missing_Å": 6.8, "energy_of_adding_the_first_eV": {"r²SCAN+rVV10": -2.85, "rev-vdW-DF2": -2.47, "optB88-vdW": -2.26, "spread": "0.59 eV (21%)"}, "loss_by_H₂": {"equation": "C₆H₆N* + H₂ → aniline + H*", "doubts": ["Some of these results are doubtful; see the notes after them."], "top_eV": {"rev-vdW-DF2": -0.07, "optB88-vdW": 0.04}, "note": "In r²SCAN+rVV10 its top is crossed far faster than this, and the rate is set by the escape of what leaves.", "reaction_energy_with_the_by_product_adsorbed_eV": {"rev-vdW-DF2": -0.86, "optB88-vdW": -0.77}, "reaction_energy_with_the_by_product_in_the_gas_eV": {"r²SCAN+rVV10": 1.84, "rev-vdW-DF2": 1.58, "optB88-vdW": 1.45, "spread": "0.39 eV (21%)"}, "vibrations": "calculated", "log10_rate_per_molecule_per_second": {"r²SCAN+rVV10": [-14.5, -9.3, -6.3], "rev-vdW-DF2": [-10.7, -6.8, -4.2], "optB88-vdW": [-9.2, -5.6, -3.2], "spread": [5.3, 3.7, 3.1]}, "notes_on_the_results": {"doubts": ["The layer is crowded, in that its weakest molecule gains 0.5 eV less than a lone one in r²SCAN+rVV10. Any one molecule's loss can relieve that, so a fast loss may only thin the layer."]}}}, "fluorinated SiO₂": {"form": "a layer of C₆H₆N from aniline, held by N–Si bonds, in place of some of the face's F (aniline + F* → C₆H₆N* + HF)", "molecules_in_the_cell": 5, "molecules_per_nm2": 3.4, "height_Å": 4.0, "bonds_to_the_face": {"N–Si": {"for_each_molecule": 1.0, "mean_Å": 1.7}}, "hydrogen_bonds": {"its N–H to the face's O": {"for_each_molecule": 0.2, "mean_Å": 2.16}}, "share_of_the_face_hidden_from_above": 0.8, "widest_opening_from_above_Å": 3.6, "widest_opening_with_one_missing_Å": 3.7, "energy_of_adding_the_first_eV": {"r²SCAN+rVV10": 0.64, "rev-vdW-DF2": 0.58, "optB88-vdW": 0.48, "HSE06-D3(BJ)": 0.43, "ωB97M-V": 0.5, "spread": "0.21 eV (33%)"}, "notes_on_the_results": {"doubts": ["By r²SCAN+rVV10 this form wouldn't be taken up in 100 s at 100 Pa and then stay for a second, between 100 and 300 °C, so the layer may not form.", "At 200 °C, with the inhibitor at 100 Pa and what it gives off at 0.1 Pa, this layer's free energy is about 2.1 eV a cell above that of the clean face, by r²SCAN+rVV10 and a lone molecule's thermal terms. So it would fill only with more of the inhibitor, or less of that gas."]}}}, "precursor_on_a_full_layer": {"Ru(0001)": {"cell": "1.57 nm², with 139 atoms in the slab and its layer, 2×2 k-points and a cutoff of 540 eV", "not_searched": ["No further reaction was searched, since in the learned potential the precursor reacts freely with the face itself."], "whole_molecule": {"held_by": "bonding of its C to the face's Ru, bonding of its Ru to the face's Ru, bonding of its O to the face's Ru and hydrogen bonding of its O to an inhibitor's H", "shortest_distances_Å": {"its C to the face's Ru": 1.94}, "height_of_its_Ru_above_the_undisturbed_layer's_highest_heavy_atom_Å": 0.1, "bader_charge_of_the_bound_molecule_e": -1.5, "binding_energy_eV": {"r²SCAN+rVV10": -3.82, "rev-vdW-DF2": -3.33, "optB88-vdW": -3.19, "spread": "0.63 eV (16%)"}, "vibrations": "estimated", "desorption": {"log10_prefactor_per_second_at_250_C": 20.4, "log10_rate_constant_per_second": {"r²SCAN+rVV10": [-24.7, -16.1, -10.2], "rev-vdW-DF2": [-18.9, -11.3, -6.3], "optB88-vdW": [-17.1, -9.9, -5.1], "spread": [7.6, 6.2, 5.1]}}}, "fastest_reaction_by_r²SCAN+rVV10_at_250_C": {"equation": "Ru(tmm)(CO)₃ → Ru(tmm)(CO)₂* + CO*", "doubts": ["Some of these results are doubtful; see the notes after them."], "sort": "scission of its Ru–CO bond", "lengths_at_its_top_Å": {"Ru–C, parting": 2.75}, "barrier_eV": {"r²SCAN+rVV10": 0.11, "rev-vdW-DF2": 0.12, "optB88-vdW": 0.13, "spread": "0.02 eV (18%)"}, "top_eV": {"r²SCAN+rVV10": -3.72, "rev-vdW-DF2": -3.21, "optB88-vdW": -3.06, "spread": "0.66 eV (18%)"}, "reaction_energy_eV": {"r²SCAN+rVV10": -4.05, "rev-vdW-DF2": -3.57, "optB88-vdW": -3.37, "spread": "0.68 eV (17%)"}, "vibrations": "estimated", "log10_prefactor_per_second_at_250_C": 12.9, "notes_on_the_results": {"doubts": ["By r²SCAN+rVV10 at 250 °C its product mostly falls back, so its rate rests on the assumed further step, and would be higher if that is quicker."]}}, "log10_rate_of_the_fastest_reaction_per_site_per_second": {"r²SCAN+rVV10": [2.9, 2.4, 2.0], "rev-vdW-DF2": [2.9, 2.4, 2.1], "optB88-vdW": [2.3, 1.9, 1.6], "spread": [0.6, 0.5, 0.5]}}, "fluorinated SiO₂": "It wasn't calculated, since this layer isn't shown to stay at any of these temperatures, by any of the methods."}, "precursor_on_a_layer_with_one_molecule_missing": {"Ru(0001)": {"cell": "1.57 nm², with 126 atoms in the slab and its layer, 2×2 k-points and a cutoff of 540 eV", "not_searched": ["No further reaction was searched, since in the learned potential the precursor reacts freely with the face itself."], "whole_molecule": {"held_by": "bonding of its C to the face's Ru, bonding of its Ru to the face's Ru and bonding of its O to the face's Ru", "shortest_distances_Å": {"its C to the face's Ru": 1.94}, "height_of_its_Ru_above_the_undisturbed_layer's_highest_heavy_atom_Å": 0.1, "bader_charge_of_the_bound_molecule_e": -1.24, "binding_energy_eV": {"r²SCAN+rVV10": -4.12, "rev-vdW-DF2": -3.48, "optB88-vdW": -3.31, "spread": "0.81 eV (20%)"}, "vibrations": "estimated", "desorption": {"log10_prefactor_per_second_at_250_C": 18.9, "log10_rate_constant_per_second": {"r²SCAN+rVV10": [-30.0, -20.6, -14.3], "rev-vdW-DF2": [-22.3, -14.4, -9.1], "optB88-vdW": [-20.3, -12.8, -7.7], "spread": [9.7, 7.8, 6.6]}}}, "fastest_reaction_by_r²SCAN+rVV10_at_250_C": {"equation": "Ru(tmm)(CO)₃ → Ru(tmm)(CO)₂* + CO*", "doubts": ["Some of these results are doubtful; see the notes after them."], "sort": "scission of its Ru–CO bond", "lengths_at_its_top_Å": {"Ru–C, parting": 2.36}, "barrier_eV": {"r²SCAN+rVV10": 0.18, "rev-vdW-DF2": 0.15, "optB88-vdW": 0.12, "spread": "0.06 eV (33%)"}, "top_eV": {"r²SCAN+rVV10": -3.94, "rev-vdW-DF2": -3.33, "optB88-vdW": -3.19, "spread": "0.75 eV (19%)"}, "reaction_energy_eV": {"r²SCAN+rVV10": -4.14, "rev-vdW-DF2": -3.57, "optB88-vdW": -3.38, "spread": "0.76 eV (18%)"}, "vibrations": "estimated", "log10_prefactor_per_second_at_250_C": 12.9, "notes_on_the_results": {"doubts": ["By r²SCAN+rVV10 at 250 °C its product mostly falls back, so its rate rests on the assumed further step, and would be higher if that is quicker, as when its parts move apart on the metal or one of them desorbs."]}}, "log10_rate_of_the_fastest_reaction_per_site_per_second": {"r²SCAN+rVV10": [0.5, 0.4, 0.4], "rev-vdW-DF2": [1.3, 1.1, 1.0], "optB88-vdW": [1.1, 0.9, 0.8], "spread": [0.8, 0.7, 0.6]}}, "fluorinated SiO₂": "It wasn't calculated, since this layer isn't shown to stay at any of these temperatures, by any of the methods."}, "comparison": {"about": "These are calculated steps on ideal slabs, and no forecast of whether or where a film grows, even where the methods agree. A rule that we built on such steps called 22 of 50 published cases of selective deposition rightly (44%), where always saying “no selectivity” gets 25. What follows comes from the same states as the rates above. The precursor's uptake is how often an empty site gains it for at least a second. Where the bound molecule stays that long, every collision is assumed to count, less any that a calculated saddle before that state turns back. Otherwise it's the collisions times the chance of its likeliest reaction that leaves its central atom there. It has a range where a product can fall back or carry that atom off, or where the whole molecule, if it ignored its neighbours, would fill most sites but leaves within a second, as the further step that uses that state up takes a second or no time. Where r²SCAN+rVV10 has a by-product leave within that second, its calculated exit is the further step, and gives no range. By our own criterion the inhibitor stays where a lone molecule takes the layer's form within 100 s at 100 Pa, and then can't return to the gas within a second. A form that loses an H to a metal, or an acidic one to a bare metallic nitride's N or a metal's adsorbed O (whose hop to the metal is assumed), stays instead unless it's over 0.2 eV uphill in free energy, with that H adsorbed or gone as H₂ at 0.1 Pa, and always where we lack the H's energy. The layer is then taken to be complete, unless heat removes one of its molecules, or takes one over the top of a scission on a metal (other than a β hydrogen's), within a second, which may only thin it, and the precursor then has no rate. Nor has it where a form that wouldn't last crosses such a top, or loses one of two fragments other than H, sooner than it returns to the gas. Otherwise, where no form stays the surface is taken to be clean, though a few molecules may still break there, and where only another form does, whose layer wasn't calculated, the precursor has no rate. A layer is full by our own cut-off on what a further molecule gains, and a missing molecule's site is as it was before the inhibitor came. Further bonds, cross-links and reactions of a molecule's leftover ligands are left out, and only a few sorts of loss were searched. A form that has given off a by-product is assumed not to return, though on a hydroxylated oxide it might, by taking a neighbouring OH's proton.", "the_inhibitor's_fate": {"Ru(0001)": {"note": "These leave out its decomposition, which has no calculated rate.", "r²SCAN+rVV10": ["stays unless it decomposes", "stays unless it decomposes", "stays unless it decomposes"], "rev-vdW-DF2": ["stays unless it decomposes", "stays unless it decomposes", "stays unless it decomposes"], "optB88-vdW": ["stays unless it decomposes", "stays unless it decomposes", "stays unless it decomposes"]}, "fluorinated SiO₂": {"r²SCAN+rVV10": ["reacts too slowly to stay", "reacts too slowly to stay", "reacts too slowly to stay"], "rev-vdW-DF2": ["reacts too slowly to stay", "reacts too slowly to stay", "reacts too slowly to stay"], "optB88-vdW": ["reacts too slowly to stay", "reacts too slowly to stay", "reacts too slowly to stay"], "HSE06-D3(BJ)": ["reacts too slowly to stay", "reacts too slowly to stay", "reacts too slowly to stay"], "ωB97M-V": ["reacts too slowly to stay", "reacts too slowly to stay", "reacts too slowly to stay"]}}, "log10_of_the_precursor's_uptake_on_Ru(0001)_over_that_on_fluorinated SiO₂": {"without the inhibitor": {"r²SCAN+rVV10": [21.4, 18.0, 15.7], "rev-vdW-DF2": [22.4, 18.8, 16.3], "optB88-vdW": [19.2, 16.2, 14.2], "spread": [3.2, 2.6, 2.1]}}, "at_250_C": {"the inhibitor": "By r²SCAN+rVV10, on Ru(0001) the inhibitor stays unless it decomposes, and on fluorinated SiO₂ it reacts too slowly to stay. On Ru(0001) one more molecule would still lower the free energy, by about 0.2 eV, so a real layer may be denser, and may block better. On Ru(0001) no rate is given for the layer's loss by heat. The film's own surface is like Ru(0001), so in this model further doses of the inhibitor would fare on the film as they do there.", "without the inhibitor": "By r²SCAN+rVV10, on Ru(0001) the precursor binds by 4.2 eV and stays, and is assumed to be taken up at every collision, which is an upper limit, as any barrier on its way in is left out. On Ru(0001) its bound state already has a bond far longer than in the gas, and so is partly reacted. On fluorinated SiO₂ the precursor is taken up by reacting (Ru(tmm)(CO)₃ → Ru(tmm)(CO)₂* + CO), at under 10^-10 s⁻¹. On fluorinated SiO₂ that reaction may have an easier way than the one that is given, so the rate may be too low. Its calculated uptake is at least tenfold faster on Ru(0001) by all 3 methods."}}, "run_times": {"about": "Measured hours of all the calculations that this pair draws on, most of which other records share. A card is a GPU.", "programs": ["dft", "dft", "PET-MAD-S 1.6.0", "dft-python", "simple-dftd3 1.7"], "r²SCAN+rVV10": {"core_hours": 1124.49}, "rev-vdW-DF2": {"core_hours": 146.43}, "optB88-vdW": {"core_hours": 153.58}, "HSE06-D3(BJ)": {"core_hours": 29.83}, "ωB97M-V": {"core_hours": 154.86, "card_hours": 0.01}, "searches, and other runs": {"core_hours": 404.54, "card_hours": 0.24}}}